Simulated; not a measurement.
{"formula": "Lu4Zr3O12", "space_group": "P-1", "property": "phonon spectrum", "method": {"name": "harmonic phonons by finite displacements in r²SCAN", "program": "The DFT code for the forces and phonopy 4.13 for the interpolation, with our own scripts for the force constants and sums", "known_error": "In our tests of r²SCAN on insulators without moments, the highest optical frequency at Γ, without any longitudinal shift, was typically 1.3% from the measured one (91 crystals) and the entropy at 298 K 1.2% (62), with nine in ten within about 6 and 4%, but one soft polar mode was 30% too low."}, "notes": ["The force constants are from frozen waves at 8 distinct wavevectors, on a superlattice that is at least 12 Å across.", "The LO–TO splitting is from Born charges and ε∞ found by perturbation theory with r²SCAN.", "The sums over the modes are given whether or not the crystal survives to each temperature, and leave out anharmonicity and thermal expansion.", "An instability between the calculated wavevectors could be missed, as could a weak one to a uniform strain.", "The Debye temperature is that of a Debye spectrum with the same mean frequency, and can lie far from the usual one, which rests on the sound waves.", "The dispersion's lines are in the reciprocal axes of the conventional cell, and run from Γ up to the wave that doubles the primitive cell. A point with * is interpolated, which is least sure for the lowest branches, and can make a real mode imaginary. At ζ = 0 the longitudinal modes have their shift for that direction.", "Wavevectors q are in the reciprocal axes of the conventional cell.", "The remaining notes are on the crystal's structure and ground state.", "The gap in r²SCAN is typically 20 to 30% too narrow, by our tests."], "structure": {"cell": {"a": 6.267, "b": 6.287, "c": 6.432, "alpha": 99.78, "beta": 98.94, "gamma": 99.42}, "sites": [["Lu", "2i", 0.307, 0.1355, 0.6108], ["Lu", "2i", 0.3892, 0.6984, 0.865], ["Zr", "1a", 0, 0, 0], ["Zr", "2i", 0.1498, 0.6048, 0.3257], ["O", "2i", 0.0335, 0.6767, 0.8922], ["O", "2i", 0.0814, 0.9207, 0.3111], ["O", "2i", 0.1736, 0.4278, 0.5738], ["O", "2i", 0.3162, 0.0706, 0.9404], ["O", "2i", 0.4153, 0.5804, 0.1783], ["O", "2i", 0.416, 0.8132, 0.5683]], "relaxed_in": "r²SCAN", "starting_structure": "a calculated one from the Materials Project"}, "values": {"has_imaginary_modes": false, "highest_frequency_cm-1": 743, "optical_frequencies_at_gamma_cm-1": [100, 100, 103, 106, 117, 122, 124, 138, 151, 161, 168, 173, 178, 186, 198, 218, 221, 249, 259, 276, 286, 288, 293, 320, 329, 336, 342, 346, 358, 366, 383, 383, 385, 395, 412, 414, 426, 430, 432, 451, 488, 495, 505, 521, 527, 540, 540, 573, 576, 588, 633, 660, 680, 724], "frequencies_at_zone_boundary_cm-1": {"q = (1/2, 0, 1/2)": [50, 81, 87, 90, 103, 107, 109, 115, 116, 124, 126, 145, 145, 157, 175, 199, 203, 206, 216, 233, 244, 259, 278, 286, 292, 301, 317, 318, 329, 339, 344, 356, 364, 372, 385, 405, 407, 415, 429, 441, 444, 458, 466, 488, 490, 529, 531, 542, 552, 559, 561, 591, 622, 657, 661, 703, 724], "q = (1/2, 1/2, 1/2)": [55, 74, 81, 102, 106, 112, 114, 116, 116, 118, 133, 143, 147, 151, 194, 196, 202, 216, 227, 229, 237, 239, 266, 278, 284, 305, 310, 311, 318, 323, 331, 348, 365, 385, 388, 399, 412, 418, 425, 439, 442, 452, 478, 487, 500, 516, 533, 543, 549, 556, 585, 593, 635, 650, 677, 686, 728], "q = (1/2, 1/2, 0)": [67, 82, 94, 96, 101, 105, 107, 108, 125, 126, 136, 144, 145, 167, 169, 198, 204, 205, 218, 232, 236, 253, 264, 271, 298, 303, 312, 319, 331, 338, 349, 354, 358, 362, 377, 396, 404, 425, 428, 437, 444, 472, 478, 483, 490, 512, 530, 531, 549, 578, 595, 611, 614, 625, 676, 692, 733], "q = (0, 1/2, 1/2)": [70, 78, 89, 92, 101, 104, 104, 112, 120, 137, 138, 148, 152, 158, 179, 191, 196, 208, 225, 233, 242, 250, 274, 279, 297, 306, 308, 322, 323, 341, 343, 352, 361, 362, 382, 395, 410, 412, 421, 433, 461, 464, 481, 483, 493, 512, 531, 547, 548, 569, 582, 586, 619, 649, 671, 683, 731], "q = (0, 0, 1/2)": [72, 74, 75, 81, 96, 97, 108, 117, 121, 122, 135, 144, 145, 162, 176, 198, 198, 206, 210, 234, 239, 267, 271, 287, 292, 301, 310, 326, 328, 334, 346, 348, 366, 382, 389, 397, 413, 425, 434, 441, 446, 455, 480, 488, 506, 512, 522, 540, 545, 555, 572, 582, 642, 653, 665, 678, 725], "q = (0, 1/2, 0)": [72, 81, 86, 89, 93, 101, 103, 123, 123, 125, 137, 142, 147, 159, 171, 194, 198, 208, 215, 223, 234, 264, 279, 298, 303, 305, 313, 315, 334, 340, 343, 352, 367, 368, 382, 398, 408, 410, 422, 433, 443, 472, 476, 494, 505, 510, 519, 530, 551, 566, 596, 605, 608, 633, 661, 694, 743], "q = (1/2, 0, 0)": [78, 78, 80, 87, 96, 96, 103, 117, 120, 128, 129, 131, 158, 168, 169, 174, 200, 208, 220, 244, 248, 259, 276, 276, 287, 299, 315, 323, 331, 344, 347, 358, 359, 375, 387, 397, 414, 414, 422, 423, 459, 470, 484, 486, 498, 506, 529, 532, 542, 567, 576, 613, 617, 649, 670, 692, 722]}, "dispersion_cm-1": {"(ζ, 0, 0)": {"ζ = 0": [0, 0, 0, 100, 100, 103, 107, 117, 122, 125, 138, 151, 161, 168, 173, 179, 193, 210, 218, 221, 249, 266, 280, 286, 289, 293, 320, 329, 341, 346, 347, 362, 375, 383, 384, 395, 408, 412, 426, 429, 432, 451, 488, 495, 498, 519, 521, 540, 540, 573, 573, 587, 633, 652, 677, 680, 724], "ζ = 1/4*": [44, 46, 76, 96, 99, 103, 106, 108, 118, 123, 136, 137, 160, 166, 174, 181, 196, 209, 220, 227, 251, 262, 279, 283, 290, 296, 318, 322, 331, 345, 352, 360, 370, 376, 391, 397, 407, 414, 419, 424, 452, 460, 478, 491, 502, 517, 524, 531, 542, 570, 576, 596, 628, 651, 673, 688, 723], "ζ = 1/2": [78, 78, 80, 87, 96, 96, 103, 117, 120, 128, 129, 131, 158, 168, 169, 174, 200, 208, 220, 244, 248, 259, 276, 276, 287, 299, 315, 323, 331, 344, 347, 358, 359, 375, 387, 397, 414, 414, 422, 423, 459, 470, 484, 486, 498, 506, 529, 532, 542, 567, 576, 613, 617, 649, 670, 692, 722]}, "(0, ζ, 0)": {"ζ = 0": [0, 0, 0, 100, 100, 103, 108, 117, 122, 124, 138, 151, 161, 168, 173, 178, 186, 200, 221, 221, 249, 270, 286, 287, 293, 318, 320, 329, 337, 346, 348, 358, 373, 383, 385, 395, 403, 412, 419, 426, 432, 451, 488, 495, 502, 510, 521, 540, 540, 573, 576, 586, 624, 633, 680, 711, 724], "ζ = 1/4*": [45, 47, 78, 93, 98, 103, 112, 114, 116, 125, 141, 144, 155, 160, 173, 179, 194, 202, 216, 225, 256, 264, 277, 286, 299, 315, 318, 322, 332, 338, 352, 358, 366, 371, 385, 397, 404, 412, 421, 431, 442, 458, 476, 495, 508, 514, 519, 529, 546, 569, 583, 598, 618, 632, 674, 698, 737], "ζ = 1/2": [72, 81, 86, 89, 93, 101, 103, 123, 123, 125, 137, 142, 147, 159, 171, 194, 198, 208, 215, 223, 234, 264, 279, 298, 303, 305, 313, 315, 334, 340, 343, 352, 367, 368, 382, 398, 408, 410, 422, 433, 443, 472, 476, 494, 505, 510, 519, 530, 551, 566, 596, 605, 608, 633, 661, 694, 743]}, "(0, 0, ζ)": {"ζ = 0": [0, 0, 0, 100, 102, 103, 114, 117, 122, 124, 144, 151, 161, 169, 173, 179, 188, 201, 220, 221, 249, 271, 278, 286, 289, 293, 320, 329, 338, 346, 351, 365, 383, 383, 384, 395, 411, 412, 425, 430, 432, 451, 488, 495, 504, 521, 526, 539, 540, 548, 573, 582, 633, 653, 675, 680, 724], "ζ = 1/4*": [40, 44, 65, 91, 98, 105, 109, 113, 117, 133, 136, 150, 152, 163, 171, 186, 197, 206, 213, 227, 246, 270, 272, 290, 293, 302, 305, 324, 336, 342, 348, 355, 370, 384, 386, 403, 410, 416, 427, 436, 441, 454, 481, 490, 509, 519, 522, 539, 542, 552, 571, 583, 637, 653, 671, 679, 725], "ζ = 1/2": [72, 74, 75, 81, 96, 97, 108, 117, 121, 122, 135, 144, 145, 162, 176, 198, 198, 206, 210, 234, 239, 267, 271, 287, 292, 301, 310, 326, 328, 334, 346, 348, 366, 382, 389, 397, 413, 425, 434, 441, 446, 455, 480, 488, 506, 512, 522, 540, 545, 555, 572, 582, 642, 653, 665, 678, 725]}}, "density_of_states": {"bin_width_cm-1": 40, "percent_of_modes": [0, 3, 11, 9, 6, 6, 5, 7, 8, 6, 7, 5, 5, 6, 4, 3, 3, 2, 2]}, "mean_frequency_cm-1": 338, "mean_frequency_by_element_cm-1": {"Lu": 137, "Zr": 227, "O": 432}, "debye_temperature_of_the_mean_frequency_K": 648, "widest_gap_cm-1": 10, "branch_groups": [{"branches": 56, "range_cm-1": [0, 712], "kinetic_energy_percent": {"O": 63, "Lu": 21, "Zr": 16}}, {"branches": 1, "range_cm-1": [722, 743], "kinetic_energy_percent": {"O": 98}}], "zero_point_energy_meV_per_atom": 62.8, "vibrational_free_energy_meV_per_atom": {"50 K": 63, "100 K": 61, "200 K": 51, "298 K": 34, "600 K": -56, "1000 K": -231}, "vibrational_entropy_J_per_K_mol_atoms": {"50 K": 1.4, "100 K": 5.2, "200 K": 13.4, "298 K": 20.5, "600 K": 35.7, "1000 K": 47.9}, "isochoric_heat_capacity_J_per_K_mol_atoms": {"50 K": 3.2, "100 K": 8.2, "200 K": 15.7, "298 K": 19.5, "600 K": 23.3, "1000 K": 24.3}, "isochoric_specific_heat_at_298_K_J_per_g_K": 0.319, "mean_on_site_force_constant_N_per_m": {"Lu": 246, "Zr": 349, "O": 197}, "rms_displacement_along_one_axis_at_298_K_Å": {"Lu": 0.063, "Zr": 0.062, "O": 0.077}, "rms_displacement_along_one_axis_at_0_K_Å": {"Lu": 0.029, "Zr": 0.033, "O": 0.054}, "rms_displacement_by_axis_at_298_K_Å": {"Lu": {"a": 0.065, "b": 0.061, "c": 0.063}, "Zr": {"a": 0.058, "b": 0.059, "c": 0.07}, "O": {"a": 0.074, "b": 0.075, "c": 0.083}}}, "ground_state": {"method": "r²SCAN", "program": "dft", "energy_above_hull_meV_per_atom": 0, "magnetic_order": "none"}, "notes_on_the_results": {"notes": ["The optical frequencies at Γ are without the shift of the longitudinal modes, which takes none above the highest.", "The zone's boundary is listed only where a wave doubles the cell. The softest mode there has 46% of its kinetic energy on Lu, 31% on Zr and 23% on O. O moves furthest."]}, "run_times": {"this_property": ["r²SCAN single point, 61 runs (19 atoms, 4×4×4 k-mesh): 32 to 54 s each on 4 vCPUs (AMD EPYC), summing to 42 min.", "r²SCAN single point, 210 runs (38 atoms, 32 k-points): 19 to 40 s each on 16 vCPUs, summing to 89 min.", "r²SCAN DFPT permittivity and Born charges with their ground state (19 atoms, 48 k-points, further k-points of its own for the field's response): 2.9 min on 4 vCPUs (AMD EPYC 7R43).", "phonopy, phonon spectrum and thermal properties from given force constants (19 atoms): 10 s on 4 vCPUs (AMD EPYC).", "phonopy, phonon density of states from given force constants (19 atoms): 5 s on 4 vCPUs (AMD EPYC).", "phonopy, phonon dispersion from given force constants (19 atoms): 2 s on 4 vCPUs (AMD EPYC).", "Together these used 27 vCPU-hours."]}}